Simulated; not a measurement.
{"formula": "PbCo(SO4)2", "space_group": "C2/m", "property": "effective masses", "method": {"name": "r²SCAN+U without spin–orbit coupling or phonons, as the bare bands' conductivity masses, averaged over each edge's carriers at 300 K", "program": "The DFT code and BoltzTraP2 26.3.1"}, "notes": ["A carrier's mass is the harmonic mean over directions.", "The distance to the next band is the least at one k-point, among the states within 0.1 eV of the edge.", "The masses are averaged over magnetic domains.", "Spin–orbit coupling on its heavy atoms can change the masses markedly.", "The moments are held in their order, which a real crystal may have lost at 300 K. Another order, even of nearly the same energy, can halve or double a heavy mass.", "Values are capped at 50 mₑ. A heavier mass is only rough, and the interpolation's noise can make it far too light.", "These masses can depend strongly on the U, and with the same U two codes differed by a quarter in one of our tests. Real carriers in such a crystal may hop as small polarons, which are left out.", "The remaining notes are on the crystal's structure and ground state.", "In our tests on oxides, the gap in r²SCAN with a U missed measured ones by 0.5 eV on average, and was about as often too wide as too narrow.", "r²SCAN+U can choose the wrong magnetic order, or give one to a crystal that really has none."], "caution": "Some of these results are doubtful; see the notes after them.", "structure": {"cell": {"a": 8.149, "b": 5.247, "c": 7.468, "beta": 93.25}, "sites": [["Pb", "2a", 0, 0, 0], ["Co", "2c", 0, 0, 0.5], ["S", "4i", 0.3705, 0, 0.719], ["O", "4i", 0.2459, 0, 0.5723], ["O", "4i", 0.3045, 0, 0.8998], ["O", "8j", 0.0232, 0.2687, 0.2932]], "relaxed_in": "r²SCAN+U (U = 2.3 eV on Co)", "starting_structure": "a calculated one from the Alexandria database"}, "values": {"electron_mass_mₑ": "over 50", "electron_masses_by_direction_mₑ": {"at 13° from c": "over 50", "at 13° from the normal to the bc plane": "over 50", "along b": "over 50"}, "electron_density_of_states_mass_mₑ": 18, "effective_density_of_conduction_states_at_300_K_per_cm3": 2e+21, "distance_to_the_next_conduction_band_of_its_spin_eV": 0.74, "hole_mass_mₑ": 5.7, "hole_masses_by_direction_mₑ": {"along b": 3.8, "along a": 4.0, "normal to the ab plane": "over 50"}, "hole_density_of_states_mass_mₑ": 6.0, "effective_density_of_valence_states_at_300_K_per_cm3": 3.6e+20, "distance_to_the_next_valence_band_of_its_spin_eV": 0.36}, "ground_state": {"method": "r²SCAN+U", "program": "dft", "energy_above_hull_meV_per_atom": 10, "magnetic_order": "antiferromagnetic"}, "notes_on_the_results": {"notes": ["Electrons: 63 mₑ at 13° from c, 75 at 13° from the normal to the bc plane and 120 along b, with a harmonic mean of 80. Their density-of-states mass, with all bands and valleys, is 18.3 mₑ. At the edge's own wavevector, the next band of its spin lies 0.78 eV higher. Among the states within 0.1 eV of the edge, that vertical distance falls to about 0.74 eV.", "Holes: 3.77 mₑ along b, 3.97 along a and 190 normal to the ab plane, with a harmonic mean of 5.74. Their density-of-states mass, with all bands and valleys, is 5.95 mₑ. At the edge's own wavevector, the next band of its spin lies 0.44 eV lower. Among the states within 0.1 eV of the edge, that vertical distance falls to about 0.36 eV.", "The magnetic cell is twice as large as the crystal's primitive cell. That folds the bands, so the next band can be the same one, brought from another wavevector."], "on_the_method": {"known_error": "We have no test on magnets or on bands as narrow as its electrons' and holes', whose masses depend strongly on the functional and the U, and whose real carriers often hop as small polarons."}}, "run_times": {"this_property": ["r²SCAN+U single point with band energies, 4 runs (24 atoms, 128 k-points, spin-polarised): from 45 s (bands at 91 k-points) to 75 s (bands at 320 k-points) on 16 vCPUs, summing to 3.9 min.", "BoltzTraP2, band interpolation and Boltzmann transport (24 atoms, 6 bands, 345 irreducible k-points): 3 s on 4 vCPUs (Intel Xeon).", "Together these used 62 vCPU-minutes."]}}